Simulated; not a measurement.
{"formula": "CaLa2Cu3", "space_group": "P4/mmm", "property": "electric field gradients and quadrupole couplings", "method": {"name": "r²SCAN", "program": "dft", "known_error": "In our tests on 74 crystals, 83 quadrupole couplings of various elements lay typically 10% from the measured ones, and within 25% four times in five, though small ones can be far off."}, "notes": ["The gradients are for atoms at rest. Vzz is the tensor's principal value of largest size. A coupling is the size of eQVzz/h, for the isotope's tabulated quadrupole moment Q (Stone, IAEA, INDC(NDS)-0833, 2021). A site's number counts its element's sites in the structure's order."], "caution": "Some of these results are doubtful; see the notes after them.", "values": {"sites": {"Ca": {"Vzz_1e21_V_per_m2": null}, "La": {"Vzz_1e21_V_per_m2": -3.29, "asymmetry": 0.0, "isotope": "139La", "quadrupole_coupling_size_MHz": 16.4, "highest_NQR_line_MHz": 3.51}, "Cu1": {"Vzz_1e21_V_per_m2": -0.88, "asymmetry": 0.0, "Vzz_axis": "along c", "isotope": "63Cu", "quadrupole_coupling_size_MHz": 4.66, "highest_NQR_line_MHz": 2.33}, "Cu2": {"Vzz_1e21_V_per_m2": -0.11, "asymmetry": 0.0, "Vzz_axis": "along c", "isotope": "63Cu", "quadrupole_coupling_size_MHz": 0.586, "highest_NQR_line_MHz": 0.293}}}, "structure": {"cell": {"a": 3.604, "c": 10.907}, "sites": [["Ca", "1a", 0, 0, 0], ["La", "2g", 0, 0, 0.3297], ["Cu", "1d", 0.5, 0.5, 0.5], ["Cu", "2h", 0.5, 0.5, 0.1701]], "relaxed_in": "r²SCAN", "starting_structure": "a guess, made by putting other elements into a known structure and scaling its cell"}, "ground_state": {"method": "r²SCAN", "program": "dft", "energy_above_hull_meV_per_atom": 73, "magnetic_order": "none"}, "notes_on_the_results": {"notes": ["In 10²¹ V/m², Vzz comes out as +0.2 (asymmetry 0.00) at Ca. That isn't given as a value, since it changes much with the k-points.", "At Cu1, a coarser mesh of k-points changes the gradient by 10%.", "At Cu2, a coarser mesh of k-points changes the gradient by 18%.", "By Löwdin's projections, Cu1's d orbitals hold 9.70 electrons, and dxy + dx²−y² − (dxz + dyz)/2 − dz² is 0.00, with z along the axis of Vzz; Cu2's d orbitals hold 9.73 electrons, and dxy + dx²−y² − (dxz + dyz)/2 − dz² is −0.01, with z along the axis of Vzz. These counts move charge from anions to cations, so they compare only between sites with like neighbours, and to about 0.03 electron. A positive imbalance makes Vzz more positive, but uneven p orbitals, which aren't counted, often outweigh it.", "At La, a coarser mesh of k-points may change the gradient by up to a quarter, or by 0.04 × 10²¹ V/m² where it is small."]}, "run_times": {"this_property": ["r²SCAN single point with electric field gradients (6 atoms, 2,890 k-points): 13 s on 16 vCPUs (AMD EPYC).", "r²SCAN single point with electric field gradients (6 atoms, 1,296 k-points): 26 s on 4 vCPUs (AMD EPYC).", "r²SCAN single point (6 atoms, 588 k-points): 19 s on 4 vCPUs (AMD EPYC).", "Together these used 6.5 vCPU-minutes."]}}